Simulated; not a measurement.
{"formula": "Pd6As2Se", "space_group": "C2/m", "property": "plasma frequency and Fermi velocity", "method": {"name": "r²SCAN", "program": "The DFT code and BoltzTraP2 26.3.1", "known_error": "In our tests on 28 metals, its plasma frequencies missed the measured ones by 13% in the median and were mostly too high, most of all in the magnets Fe and FeSn, at 1.7 and 2.6 times the measured."}, "notes": ["BoltzTraP2 interpolated the bands from 2974 irreducible k-points. The sums over the Fermi surface are at 300 K, without spin–orbit coupling. The plasma frequency is Drude's, unscreened. All electrons are taken to have one mean free path λ, which isn't calculated. Correlations that make electrons heavier are left out."], "values": {"plasma_frequency_eV": 3.87, "rms_fermi_velocity_1e5_m_per_s": 4.59, "resistivity_times_mean_free_path_1e-16_ohm_m2": 16.0, "lowest_plasma_frequency_eV": 3.0, "highest_plasma_frequency_eV": 4.26, "resistivity_times_mean_free_path_along_best_axis_1e-16_ohm_m2": 13.1, "resistivity_times_mean_free_path_along_worst_axis_1e-16_ohm_m2": 25.7}, "structure": {"cell": {"a": 8.651, "b": 3.748, "c": 9.059, "beta": 94.03}, "sites": [["Pd", "4i", 0.0348, 0, 0.2968], ["Pd", "4i", 0.3083, 0, 0.123], ["Pd", "4i", 0.3518, 0, 0.4454], ["As", "4i", 0.2666, 0, 0.7078], ["Se", "2a", 0, 0, 0]], "relaxed_in": "r²SCAN", "starting_structure": "a calculated one from the Alexandria database"}, "ground_state": {"method": "r²SCAN", "program": "dft", "energy_above_hull_meV_per_atom": 90, "magnetic_order": "none"}, "notes_on_the_results": {"notes": ["The plasma frequency is 4.26 eV normal to the bc plane, 4.23 along b and 3.00 along c, with a root mean square of 3.87. On their own k-mesh, these sums have 0.44 states per eV and atom at the Fermi level.", "The resistivity times λ is 13.1 × 10⁻¹⁶ Ω m² at 2° from the normal to the bc plane, 13.8 along b and 25.7 at 2° from c, with a harmonic mean of 16.0."]}, "run_times": {"this_property": ["r²SCAN single point with band energies, 9 runs (9 atoms, 384 k-points): from 12 s (bands at 148 k-points) to 32 s (bands at 1,067 k-points) on 16 vCPUs (AMD EPYC), summing to 3.3 min.", "BoltzTraP2, band interpolation and Boltzmann transport, 4 runs (9 atoms): from 3 s (5 bands, 148 irreducible k-points) to 41 s (6 bands, 2,974 irreducible k-points) on 4 vCPUs (Intel Xeon), summing to 55 s.", "Together these used 56 vCPU-minutes."]}}